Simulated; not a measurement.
{"formula": "La2Mg3Ag", "space_group": "Pmm2", "property": "Bader charges", "method": {"name": "r²SCAN, with Bader's analysis of the density", "program": "our DFT code", "known_error": "In our tests on over 100 crystals, our DFT code's and VASP's mean charges of an element differed by 0.01 e in the median, and by about 0.3 e at most, in perchlorates, where our DFT code's match a calculation with all the electrons."}, "notes": ["Sites are numbered by element in the order of the structure's list, and are given only where an element's atoms differ by 0.05 e or more.", "A Bader charge is not an oxidation state: in a salt it's usually smaller, and in an alloy it also counts how the atoms share the space.", "Our own script averages the atoms' charges, and gives any maximum of the density on a bond between two like atoms of a non-metal or metalloid to those atoms.", "Electrons between the atoms, as in an electride, count as an atom's unless the density has a maximum there."], "caution": "Some of these results are doubtful; see the notes after them.", "values": {"mean_charges_e": {"La": 0.73, "Mg": null, "Ag": -1.67}, "charges_of_unlike_sites_e": {"La1": 0.81, "La2": 0.66}, "mean_basin_volumes_Å3": {"La": 29.6, "Mg": 20.8, "Ag": 35.5}, "electrons_outside_the_atoms_per_formula_unit": null}, "structure": {"cell": {"a": 3.423, "b": 5.234, "c": 9.06}, "sites": [["La", "1a", 0, 0, 0], ["La", "1b", 0, 0.5, 0.4728], ["Mg", "1c", 0.5, 0, 0.3196], ["Mg", "1c", 0.5, 0, 0.656], ["Mg", "1d", 0.5, 0.5, 0.8238], ["Ag", "1d", 0.5, 0.5, 0.1511]], "relaxed_in": "r²SCAN", "starting_structure": "a calculated one from the Alexandria database"}, "ground_state": {"method": "r²SCAN", "program": "our DFT code", "energy_above_hull_meV_per_atom": 64, "magnetic_order": "none"}, "notes_on_the_results": {"notes": ["The density has maxima away from the nuclei, whose 0.51 electrons per formula unit belong to no atom.", "Some are so faint that a small change of the density could remove them. Mg has +0.24 e with them and about +0.07 without, so its charge is not settled.", "The basins leave out 3% of the cell, where the density is under 0.001 electrons per bohr³ or belongs to no atom."]}, "run_times": {"this_property": ["Our DFT code, r²SCAN single point with Bader charges (6 atoms, 560 k-points): 26 s on 4 vCPUs (AMD EPYC)."]}}